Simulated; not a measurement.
{"formula": "IrAu2Sn4", "space_group": "C2/m", "property": "relaxed structure and formation energy", "method": {"name": "r²SCAN", "program": "dft", "known_error": "On alloys and other crystals with few anions or none in our tests, it missed measured formation enthalpies by 0.05 eV per atom and volumes by 1.5% on average. Its competing phases and elements may have used any of our builds. Put on one zero, their energies agreed within 0.13 meV per atom in nine of ten, but about one magnetic run in fifty ended in another state."}, "notes": ["A learned potential took the relaxation's first steps, and DFT finished it. No distortion of lower symmetry was looked for, except any that an order of spins or orbitals brings, so the crystal may be unstable against one.", "The values with spin–orbit coupling rest on a further run, with no atom moved. All the others leave it out.", "The hull is built from a list of measured and predicted phases of these elements, in the same method. Most of those were relaxed by a learned potential and then loosely by DFT, which in a few left the potential's cell as it was.", "In our tests the cohesive energies of 22 transition metals missed by 0.4 eV per atom on average, and a compound carries its elements' errors in proportion.", "The states at the Fermi level are averaged over about 0.1 eV.", "A label such as Sn1 counts that element's sites, in the structure's order.", "The formation energy is relative to fcc Ir, fcc Au and grey Sn.", "Our list of phases has no other structure of this formula, so none was compared.", "r²SCAN puts grey tin, the reference for Sn, about 0.1 eV per atom too far below white tin, the metal (against the real difference in Mehl et al., arXiv:2010.07168). So a metal's formation energy can be about 0.1 eV too high for each Sn atom, as our fit to measured intermetallics also finds, with a wide scatter. That changes its energy above the hull only where elemental Sn is a competing phase."], "values": {"formation_energy_eV_per_atom": -0.171, "energy_above_hull_meV_per_atom": 31, "cohesive_energy_eV_per_atom": 4.03, "band_gap_eV": 0.0, "states_at_fermi_level_per_eV_per_atom": 0.37, "unenhanced_sommerfeld_coefficient_mJ_per_K2_per_mol_of_atoms": 0.87, "density_g_per_cm3": 11.08, "volume_Å3_per_atom": 22.72, "magnetic_order": "none", "formation_energy_with_spin_orbit_eV_per_atom": -0.174, "band_gap_with_spin_orbit_eV": 0.0, "states_at_fermi_level_with_spin_orbit_per_eV_per_atom": 0.37, "dimensions_of_bonding": 3, "is_polar": false, "nearest_neighbours_Å": {"Ir–Sn": 2.67, "Au–Sn": 2.76}, "neighbours": {"Ir": "6 Sn (4 at 2.67 and 2 at 2.68 Å) and 2 Au at 2.92 Å", "Au": "6 Sn (1 at 2.76, 2 at 2.77 and 3 at 2.87 Å) and 1 Ir at 2.92 Å", "Sn1": "1 Ir at 2.68 Å, 3 Au (2 at 2.77 and 1 at 2.87 Å) and 1 Sn at 3.01 Å", "Sn2": "2 Ir at 2.67 Å and 3 Au (1 at 2.76 and 2 at 2.87 Å)"}, "shortest_distances_of_other_pairs_Å": {"Au–Au": 3.84}, "lowest_mixture_of_other_formulas": [{"formula": "AuSn", "space_group": "P6_3/mmc", "share_of_atoms": 0.571, "formation_energy_eV_per_atom": -0.13, "structure_is_from": "the Materials Project"}, {"formula": "IrSn2", "space_group": "Fm-3m", "share_of_atoms": 0.429, "formation_energy_eV_per_atom": -0.298, "structure_is_from": "the Materials Project"}], "energy_above_that_mixture_meV_per_atom": 31}, "structure": {"cell": {"a": 13.004, "b": 4.148, "c": 6.806, "beta": 119.98}, "sites": [["Ir", "2a", 0, 0, 0], ["Au", "4i", 0.2587, 0, 0.2716], ["Sn", "4i", 0.1019, 0, 0.4539], ["Sn", "4i", 0.3813, 0, 0.0383]], "relaxed_in": "r²SCAN", "before_relaxation": {"source": "a calculated one from the Alexandria database", "space_group": "C2/m", "cell": {"a": 13.155, "b": 4.124, "c": 6.935, "beta": 119.78}, "sites": [["Ir", "2a", 0, 0, 0], ["Au", "4i", 0.2585, 0, 0.2756], ["Sn", "4i", 0.0996, 0, 0.4482], ["Sn", "4i", 0.3807, 0, 0.0433]]}}, "notes_on_the_results": {"notes": ["No lower state came from starting with parallel or opposed spins."]}, "run_times": {"relaxation_and_ground_state": ["The learned potential PET-MAD, first guess at the structure, which DFT may not use (7 atoms): 13 s on 4 vCPUs (AMD EPYC).", "r²SCAN single point, 9 runs (7 atoms): from 11 s (60 k-points, spin-polarised) to 24 s (225 k-points, spin-polarised, light settings) on 4 vCPUs, summing to 2.5 min.", "r²SCAN single point, 5 runs: from 13 s (7 atoms, 640 k-points) to 22 s (14 atoms, 120 k-points, spin-polarised, light settings) on 16 vCPUs (AMD EPYC), summing to 84 s.", "r²SCAN relaxation, 2 runs (7 atoms, 6 steps): 13 s (240 k-points) and 21 s (640 k-points) on 16 vCPUs (AMD EPYC).", "r²SCAN single point with band energies (7 atoms, 288 k-points, bands at 372 k-points): 13 s on 16 vCPUs (AMD EPYC).", "r²SCAN single point with density of states (7 atoms, 135 k-points, 1,080-point k-mesh for the density of states): 10 s on 16 vCPUs (AMD EPYC).", "r²SCAN+SOC single point with density of states (7 atoms, 135 k-points, 1,080-point k-mesh for the density of states): 35 s on 16 vCPUs (AMD EPYC).", "Together these used 58 vCPU-minutes."]}}